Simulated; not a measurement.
{"formula": "Li4GeRuO6", "space_group": "C2", "property": "magnetic ordering temperature, exchange couplings and magnons", "method": {"name": "r²SCAN fit to collinear orders' energies, with a classical Monte Carlo", "program": "The DFT code and UppASD 6.0.2", "known_error": "On insulators in our tests, it came within a quarter of the measured ordering temperature for 8 of 17, and was mostly too high."}, "notes": ["These values belong to the calculated collinear order, which may well not be the real one, and another order would have others.", "The couplings are from the energies of collinear orders, with the relaxed crystal held. 10 runs were made, in cells of up to 24 atoms. The k-meshes have 90 to 108 points.", "The model leaves out anisotropy, which can hold a collinear order against a small gain.", "The Curie–Weiss temperature is much rougher than an ordering temperature, and can have the wrong sign where couplings compete.", "A coupling's neighbours are the number of such pairs that an atom of its first site has, on average.", "With the same couplings, quantum spins S would have mean-field and Curie–Weiss temperatures (S + 1)/S times as large as these classical ones.", "The remaining notes are on the crystal's structure and ground state.", "r²SCAN can choose the wrong magnetic order, or give one to a crystal that really has none."], "caution": "Some of these results are doubtful; see the notes after them.", "structure": {"cell": {"a": 5.071, "b": 8.764, "c": 5.059, "beta": 109.91}, "sites": [["Li", "2a", 0, 0, 0], ["Li", "2a", 0, 0.3255, 0], ["Li", "2a", 0, 0.6625, 0], ["Li", "2b", 0, 0.1628, 0.5], ["Ge", "2b", 0, 0.4955, 0.5], ["Ru", "2b", 0, 0.8297, 0.5], ["O", "4c", 0.2191, 0.6553, 0.7291], ["O", "4c", 0.2344, 0.4876, 0.276], ["O", "4c", 0.2447, 0.3447, 0.727]], "relaxed_in": "r²SCAN", "starting_structure": "a calculated one from the Open Quantum Materials Database"}, "values": {"curie_temperature_K": null, "mean_field_temperature_K": null, "curie_weiss_temperature_K": 29, "model_keeps_the_order": false, "magnon_bandwidth_meV": null, "mean_spins_with_what_they_induce_μB": {"Ru": 2.0}, "chief_couplings": [{"pair": "Ru–Ru", "distance_Å": 5.06, "neighbours": 4, "J_meV": 1.33}, {"pair": "Ru–Ru", "distance_Å": 5.06, "neighbours": 2, "J_meV": 1.21}, {"pair": "Ru–Ru", "distance_Å": 5.06, "neighbours": 2, "J_meV": -0.45}, {"pair": "Ru–Ru", "distance_Å": 5.82, "neighbours": 2, "J_meV": 0.26}, {"pair": "Ru–Ru", "distance_Å": 6.52, "neighbours": 4, "J_meV": 0.05}]}, "ground_state": {"method": "r²SCAN", "program": "dft", "energy_above_hull_meV_per_atom": 12, "magnetic_order": "ferromagnetic", "kind_of_order_is_decided_in_this_method": false}, "notes_on_the_results": {"notes": ["They are fitted to E = −Σ J e·e over pairs of unit vectors, so a positive J favours parallel spins. There are 5 couplings, out to 6.5 Å, which take in those of longer bonds. They have as many terms as there are energies, so nothing tests the fit. One of the orders lies 0.18 meV per spin below the calculated order.", "All of one atom's couplings add up to: Ru +7.55 meV.", "Cooled in UppASD, the model ends in another collinear order, 0.17 meV per spin below this order. That gain is 4.4% of the cooled state's energy. In that state the Ru–Ru pairs at 5.06 Å that are parallel in this order have a mean cosine of +0.50, and the Ru–Ru pairs at 5.82 Å that are parallel in this order have a mean cosine of −1.00.", "In a classical Monte Carlo (UppASD) the cooled state orders at 18 K, against 31 K in mean field. Since that state isn't the collinear order that was calculated, neither of its temperatures is given as a value. In one direction the order has next to no stiffness, so the Monte Carlo's figure depends much on the shape of the sample that was simulated, and isn't given as a value.", "The remaining notes are on the crystal's structure and ground state.", "The magnetic order is undecided, since the lowest states are too close to rank with confidence.", "The gap depends on the order: in r²SCAN and on the same k-points, another state, with opposed spins and no net moment, has a gap that is 0.10 eV wider.", "Without a U, the gap in r²SCAN of a compound with moments on an open d shell can be several times too narrow.", "The ground state leaves out spin–orbit coupling, which is strong on Ru, and can change or remove the moments, and with them the order and any gap."]}, "run_times": {"this_property": ["r²SCAN single point, 10 runs (24 atoms, spin-polarised): from 9 s to 26 s (both of those: 108 k-points) on 16 vCPUs, summing to 3.0 min.", "UppASD, classical Heisenberg Monte Carlo temperature scan with the model's ground state (1 spin and 7 couplings per cell, supercells of some thousands of spins): 47 s on 16 vCPUs (AMD EPYC).", "Together these used 61 vCPU-minutes."]}}